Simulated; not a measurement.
{"formula": "Ag2BiScSe4", "space_group": "P2/m", "property": "effective masses", "method": {"name": "r²SCAN without spin–orbit coupling or phonons, as the bare bands' conductivity masses, averaged over each edge's carriers at 300 K", "program": "The DFT code and BoltzTraP2 26.3.1", "known_error": "Without spin–orbit coupling, masses in compounds of Tl, Pb, Bi, Po or At can be far off, and in our tests on two lead chalcogenides were about four times the measured ones or more."}, "notes": ["A carrier's mass is the harmonic mean over directions.", "The distance to the next band is the least at one k-point, among the states within 0.1 eV of the edge.", "Spin–orbit coupling on its heavy atoms can change the masses markedly.", "Coordinates of k are in the reciprocal axes of the conventional cell.", "The remaining notes are on the crystal's structure and ground state.", "r²SCAN puts Cu's and Ag's filled d levels too high, so such a compound's gap is typically 0.6 to 1.1 eV too narrow, and can close.", "With spin–orbit coupling a gap in r²SCAN is usually too narrow, so it needn't be nearer the real one than the gap without."], "caution": "Some of these results are doubtful; see the notes after them.", "values": {"electron_mass_mₑ": 0.21, "electron_masses_by_direction_mₑ": {"at 7° from c": 0.19, "at 7° from the normal to the bc plane": 0.2, "along b": 0.27}, "electron_density_of_states_mass_mₑ": 0.25, "effective_density_of_conduction_states_at_300_K_per_cm3": 3.2e+18, "conduction_bottom_at": "zone-boundary point k = (0.5, 0.5, 0)", "distance_to_the_next_conduction_band_eV": 0.44, "hole_mass_mₑ": 0.22, "hole_masses_by_direction_mₑ": {"at 16° from c": 0.1, "at 16° from the normal to the bc plane": 0.51, "along b": 0.6}, "hole_density_of_states_mass_mₑ": 0.3, "effective_density_of_valence_states_at_300_K_per_cm3": 4e+18, "valence_top_at": "zone-boundary point k = (0, 0.5, 0)", "distance_to_the_next_valence_band_eV": 0.6}, "structure": {"cell": {"a": 6.968, "b": 4.046, "c": 7.096, "beta": 109.87}, "sites": [["Ag", "1a", 0, 0, 0], ["Ag", "1f", 0, 0.5, 0.5], ["Bi", "1e", 0.5, 0.5, 0], ["Sc", "1g", 0.5, 0, 0.5], ["Se", "2m", 0.2508, 0, 0.7313], ["Se", "2n", 0.2623, 0.5, 0.267]], "relaxed_in": "r²SCAN", "starting_structure": "a calculated one from the Alexandria database"}, "ground_state": {"method": "r²SCAN", "program": "dft", "energy_above_hull_meV_per_atom": 35, "magnetic_order": "none"}, "notes_on_the_results": {"notes": ["HSE06 puts the conduction bottom at zone-boundary point k = (0, 0, 0.5), so the electrons' masses may differ from these."]}, "run_times": {"this_property": ["r²SCAN single point with band energies, 2 runs (8 atoms, 120 k-points): 10 s (bands at 14 k-points) and 22 s (bands at 78 k-points) on 4 vCPUs (AMD EPYC).", "r²SCAN single point with band energies, 4 runs (8 atoms, 120 k-points): from 13 s (bands at 259 k-points) to 18 s (bands at 275 k-points) on 16 vCPUs (AMD EPYC), summing to 63 s.", "BoltzTraP2, band interpolation and Boltzmann transport (8 atoms, 2 bands, 586 irreducible k-points): 37 s on 4 vCPUs (AMD EPYC).", "Together these used 21 vCPU-minutes."]}}